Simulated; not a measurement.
{"step": "CH2CH(CH2)O* → CH2CH(CH)O* + H*", "face": "Ir(100)", "about": "Part of a network of reactions for the thermal atomic layer deposition of Ir on itself. The slab was cut from the crystal at rev-vdW-DF2's lattice (a = 3.859 Å), and is 7.7 Å thick, with its lowest 60% of atoms held. In rev-vdW-DF2 its surface energy is 22% above that of the lowest face that was tried, (111). In rev-vdW-DF2's tests of this slab with Cl, CO and an adatom, a finer k-mesh than the energies' moved an energy of adsorption by up to 0.009 eV (0.5%), a wider cell (where the site was the same) by 0.02 eV (0.9%), and more held layers by 0.06 eV (3.3%), where the percentages are of those energies' mean size. This face is as it was cut. A real clean Ir(100) takes on a denser, nearly hexagonal top layer, which many adsorbates undo, and which wasn't calculated.", "method": "Plane-wave PAW DFT in our DFT code. rev-vdW-DF2 made the structures and vibrations, from starts that learned potentials proposed, and r²SCAN+rVV10, optB88-vdW and RPBE are single points on those structures. optB88-vdW is close kin to rev-vdW-DF2, so their agreement shows little, and RPBE has no dispersion, so it binds large fragments too weakly. A star marks what is adsorbed. Each fragment is alone in its cell on a clean face, where a film that grows is crowded and rough. Energies are electronic, with no zero-point energy unless they say so. The slab is Ir80, with its lowest 48 atoms held, in a cell of 1.19 nm² by 25 Å, with a dipole correction. Its k-mesh is 2×2 shifted for structures and 3×3 shifted for energies, which are extrapolated from a Gaussian smearing of 0.2 eV. Each energy had a search for lower electronic states. rev-vdW-DF2's also tested for a magnet, and the other methods have spin only where it found one. Wavenumbers are with the slab held still, so by the reduced mass the stretch of a bond to one of its atoms is too low, by up to about half where that atom is much the lighter. Reactants and products are each at their lowest found, and apart, from runs that aren't among those timed here. Atoms count as bonded within 1.22 times the sum of their covalent radii plus 0.1 Å, and hollows of different stacking aren't told apart.", "search": "The learned potential PET-MAD began 18 scans and 40 guesses with the bonds half made, and refined the lowest, which it also tried at 24 other places. Another learned potential climbed from 32 copies of the lowest tops. DFT tried 3 of the lowest paths, and a lower one may exist. Moves between sites and conformers are taken to be faster than the step. One calculator jumped between all these structures, which is the likely cause of any warning on its trajectory's energy.", "known_errors": ["Against 15 barriers of small molecules on Ru, Rh, Ir and NiAl, derived from measurements (three are those of functionals that match molecular beams, one of them RPBE), the mean absolute error was 0.41 eV (46% of the mean size) in rev-vdW-DF2, 0.50 (55%) in r²SCAN+rVV10, 0.35 (39%) in optB88-vdW and 0.16 (18%) in RPBE. On average rev-vdW-DF2 put the 7 from the gas 0.56 eV (77%) too low, the 5 splittings on the surface 0.29 eV (31%) too low and the 3 recombinations 0.28 eV (22%) too high. In rev-vdW-DF2, 29 differences between them of over 0.2 eV (0.87 on average) were 58% off, and 86% had the right sign. So rev-vdW-DF2 missed our pass mark (0.2 eV and 25%, with differences under 50% off and 85% right in sign). RPBE met it. Trends between faces are barely tested. No measured case had a halogen, a precursor or a large ligand, or was on Mo or a silicide.", "A random 162 steps were searched again on PET-MAD alone, about three times as hard and from another seed. In rev-vdW-DF2 its top was over 0.1 eV lower (about 14% of a typical barrier) in 24, and that much higher in 11. Only 10 of the lower ones were converged saddles that lead to the products, and those were at most 0.5 eV lower.", "As a test of the program alone, VASP made r²SCAN+rVV10 single points on the same structures for 1099 steps of smaller fragments without spin. Its barriers differed from our DFT code's by a mean 0.004 eV (0.6% of their mean size), and by at most 0.03."], "outcome": "The top is a saddle that was converged on DFT's forces, with a negative curvature along its mode. DFT relaxations from its two sides gave the structures before and after it. Those could stop at 0.05 eV/Å, so either may be a shelf and no true minimum.", "top_above_the_reactants_eV": {"rev-vdW-DF2": 0.62, "r²SCAN+rVV10": 0.64, "optB88-vdW": 0.69, "RPBE": 0.6, "range": "0.09 eV, 14% of their mean size (0.07 eV without RPBE)"}, "reaction_energy_eV": {"rev-vdW-DF2": -0.06, "r²SCAN+rVV10": -0.17, "optB88-vdW": 0.01, "RPBE": 0.01, "range": "0.18 eV, of values near zero (0.18 eV without RPBE)", "signs": "too near zero to tell"}, "rates": {"about": "By transition-state theory, at kT/h over the highest in free energy of the top and the two sides, with no tunnelling, diffusion or count of equivalent paths. Where two fragments meet, a constant is per site, and is to be multiplied by both coverages. The adsorbate's atoms vibrate harmonically on a rigid slab, with imaginary modes and those under 50 cm⁻¹ raised to that, which understates the entropy of what is loosely bound.", "°C": [200, 300, 400], "forward": {"rev-vdW-DF2_zero_point_change_to_the_top_eV": -0.15, "rev-vdW-DF2_prefactor_over_the_top_at_300_°C_per_s": "9.0e+12", "log10_rate_constant_per_s": {"rev-vdW-DF2": [7.9, 8.8, 9.5], "r²SCAN+rVV10": [7.7, 8.7, 9.4], "optB88-vdW": [7.1, 8.2, 8.9], "RPBE": [8.1, 9.0, 9.7], "range": [1.0, 0.8, 0.8], "range_without_RPBE": [0.8, 0.6, 0.6]}}, "backward": {"rev-vdW-DF2_zero_point_change_to_the_top_eV": -0.01, "rev-vdW-DF2_prefactor_over_the_top_at_300_°C_per_s": "1.2e+13", "log10_rate_constant_per_s": {"rev-vdW-DF2": [5.9, 7.2, 8.1], "r²SCAN+rVV10": [4.6, 6.1, 7.2], "optB88-vdW": [5.8, 7.1, 8.0], "RPBE": [6.9, 8.0, 8.8], "range": [2.3, 1.9, 1.6], "range_without_RPBE": [1.3, 1.1, 0.9]}}}, "in_rev-vdW-DF2": {"apart": {"CH2CH(CH2)O*": "C to 1 Ir (×2); O to 2 Ir", "CH2CH(CH)O*": "C to 2 Ir; C to 1 Ir; O to 2 Ir", "H*": "H to 2 Ir"}, "along_the_path": {"before": {"eV_against_the_top_on_the_structures_mesh": -0.14, "parting_C6–H8_Å": 1.19, "bonded": "C to 1 Ir; C to 2 Ir; H to 1 Ir; O to 1 Ir"}, "top": {"eV_against_the_top_on_the_structures_mesh": 0.0, "parting_C6–H8_Å": 1.54, "bonded": "C to 1 Ir; C to 2 Ir; H to 1 Ir; O to 1 Ir"}, "after": {"eV_against_the_top_on_the_structures_mesh": -0.59, "parting_C6–H8_Å": 2.85, "bonded": "C to 1 Ir; C to 2 Ir; H to 2 Ir; O to 1 Ir"}}, "at_the_top": {"bonds_to_the_slab_Å": {"C1–Ir(s)": [2.1], "C6–Ir(s)": [2.09, 2.2], "H8–Ir(s)": [1.65], "O9–Ir(s)": [1.95]}, "own_bonds_Å": {"C1–H2": 1.1, "C1–H3": 1.1, "C1–C4": 1.53, "C4–H5": 1.11, "C4–C6": 1.55, "C6–H7": 1.1, "C4–O9": 1.41}, "bader_charge_e": -0.59, "bader_charges_e": {"C1": -0.13, "H2": 0.03, "H3": 0.03, "C4": 0.53, "H5": 0.03, "C6": -0.25, "H7": 0.06, "H8": 0.02, "O9": -0.9}, "work_function_eV": {"clean": 5.81, "with_it": 5.3}, "d_band_centre_of_the_bonded_atoms_when_clean_eV": -2.02, "largest_move_of_a_slab_atom_Å": 0.15, "wavenumbers_cm-1": "761i 164 174 246 410 430 450 502 520 581 680 721 832 903 951 975 1059 1079 1149 1212 1266 1373 1956 2841 2945 2958 3005", "structure_Å": "C1 0.00 0.00 2.12; H2 0.89 -0.50 2.52; H3 -0.10 1.00 2.58; C4 -1.26 -0.82 2.38; H5 -1.38 -0.98 3.48; C6 -1.18 -2.21 1.70; H7 -0.96 -3.01 2.42; H8 -2.66 -2.64 1.77; O9 -2.39 -0.06 2.00; Ir(s) 0.17 0.25 0.04; Ir(s) 0.09 -2.48 0.06; Ir(s) -2.67 -2.56 0.12; Ir(s) -2.64 0.26 0.09"}}, "run_times": ["a search for a fragment's poses with the learned potential PET-MAD (89 atoms): 1,125 s on 16 vCPUs (Intel Xeon).", "a search for a step's saddles with the learned potential PET-MAD (89 atoms): 909 s on 16 vCPUs (AMD EPYC).", "rev-vdW-DF2 search for a saddle and its ends in our DFT code, with the learned potential PET-MAD choosing the steps, 2 runs (89 atoms): 481 to 1,002 s each on 16 vCPUs (AMD EPYC).", "rev-vdW-DF2 relaxation of a slab in our DFT code (80 atoms): 58 s on 16 vCPUs (Intel Xeon).", "rev-vdW-DF2 single point on a slab in our DFT code, with a search for lower electronic states, 3 runs (80 to 89 atoms): 29 to 1,332 s each on 16 vCPUs (AMD EPYC, Intel Xeon).", "r²SCAN+rVV10 single point on a slab in our DFT code, with a search for lower electronic states, 2 runs (80 to 89 atoms): 193 to 256 s each on 16 vCPUs (AMD EPYC).", "optB88-vdW single point on a slab in our DFT code, with a search for lower electronic states, 2 runs (80 to 89 atoms): 49 to 145 s each on 16 vCPUs (AMD EPYC, Intel Xeon).", "RPBE single point on a slab in our DFT code, with a search for lower electronic states, 2 runs (80 to 89 atoms): 56 to 103 s each on 16 vCPUs (AMD EPYC, Intel Xeon).", "searches for saddles and their ends with a learned potential, and not DFT (89 atoms): 20 s on one shared H100.", "rev-vdW-DF2 force constants of an adsorbate by finite differences in our DFT code, 2 runs (89 atoms): 1,071 to 1,553 s each on 16 vCPUs (Intel Xeon)."]}